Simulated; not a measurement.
{"formula": "Ba3BiO", "space_group": "Pm-3m", "property": "phonon-limited electrical resistivity", "method": {"name": "Harmonic phonons and their coupling to the electrons by linear response in r²SCAN, without spin–orbit coupling, and then the Boltzmann equation, whose result our own script scales to the converged plasma energy", "program": "dft", "known_error": "In our tests it gave 0.35 to 1.6 times the measured resistivities of 37 compounds, and typically 0.85 times."}, "notes": ["The mesh of phonons stands for a supercell 16 Å wide. The electrons' smearing of 0.4 eV, with which the phonons were calculated, can hide a weak charge-density wave. For the sums over the Fermi surface, the phonons and their coupling were interpolated onto a much denser mesh.", "The wire is a square one along an edge of the cubic cell, whose walls scatter every electron diffusely. Wires in other directions may differ: in our two tests on cubic metals, they gave up to 7% more in NiAl, and about twice as much in ReO₃.", "Spin–orbit coupling is left out, which may matter with Bi.", "In our tests on 20 superconductors, λ in r²SCAN was typically 1.5 times the value inferred from experiment."], "caution": "Some of these results are doubtful; see the notes after them.", "structure": {"cell": {"a": 5.412}, "sites": [["Ba", "3c", 0, 0.5, 0.5], ["Bi", "1a", 0, 0, 0], ["O", "1b", 0.5, 0.5, 0.5]], "relaxed_in": "r²SCAN+rVV10", "starting_structure": "a calculated one from the Alexandria database"}, "values": {"resistivity_300K_microohm_cm": 42, "resistivity_rise_300K_percent_per_K": 0.35, "resistivity_77K_microohm_cm": 8.8, "resistivity_of_8nm_wire_along_best_of_three_axes_300K_microohm_cm": 64, "current_weighted_mean_free_path_300K_nm": 5.5, "drude_lifetime_300K_fs": 10, "electronic_thermal_conductivity_by_wiedemann_franz_300K_W_per_m_K": 17, "plasma_energy_eV": 3.4, "root_mean_square_fermi_speed_1e6_m_per_s": 0.5, "states_of_both_spins_at_fermi_level_per_eV_per_atom": 0.57, "electron_phonon_coupling_lambda": 0.4, "transport_electron_phonon_coupling": 0.42, "phonon_energy_below_which_half_of_the_transport_coupling_lies_meV": 8.5, "phonon_energy_below_which_half_of_the_resistivity_at_77K_lies_meV": 7.9}, "ground_state": {"method": "r²SCAN+rVV10", "program": "dft", "energy_above_hull_meV_per_atom": 25, "magnetic_order": "none"}, "notes_on_the_results": {"notes": ["The values aren't for the structure given, but for the one to which it relaxes again in r²SCAN without dispersion forces, where its volume is 2.0% larger.", "The density of states is averaged over much less than 0.1 eV, and a mean over that range differs from it.", "In μΩ cm, the resistivity is 1207 times the transport coupling, λ_tr, over the square of the plasma energy in eV, times 0.98 for how fully 300 K excites the phonons, and times 0.98 for the rest: the current favours the states that scatter least, and the bands change within kT of the Fermi level. The rise with temperature and the value at 77 K are by Ziman's formula, which at 77 K lay 10 to 80% above the full Boltzmann equation in our tests.", "The mean free path isn't scaled to the converged plasma energy, and its convergence with the mesh for the Fermi surface wasn't checked. With an eighth of the points on the mesh for the Fermi surface, the resistivity comes out within 1%, and the wire's differs by 1%. The full mesh's density of states is within 3% of the converged one. The phonons' own mesh wasn't refined. The phonons were calculated directly at none of the wavevectors that would double the primitive cell, so an instability there could be missed."]}, "run_times": {"this_property": ["r²SCAN single point, 2 runs (5 atoms): 4 s (54 k-points) and 4 s (9×9×9 k-mesh) on 4 vCPUs (AMD EPYC 9R45).", "r²SCAN relaxation (5 atoms, 256 k-points, 4 steps): 12 s on 4 vCPUs (Intel Xeon Platinum 8488C).", "r²SCAN DFPT electron–phonon coupling with its ground state, Boltzmann resistivity and Eliashberg equations (5 atoms, 6×6×6 k-mesh, 3×3×3 q-mesh, 18×18×18 fine k- and q-mesh): 6.3 min on 16 vCPUs (AMD EPYC).", "Together these used 1.7 vCPU-hours."]}}